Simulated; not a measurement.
{"formula": "CePmCl5", "space_group": "P2_1/m", "property": "electric field gradients and quadrupole couplings", "method": {"name": "r²SCAN+U (U = 1 eV on Ce)", "program": "our DFT code", "known_error": "In our tests on 74 crystals, none a known magnet or with a U, 83 quadrupole couplings lay typically 10% from the measured ones, but small ones can be far off, and in four salts with nearly degenerate d orbitals Fe's Mössbauer splittings were mostly 1.6 to 3 times too large."}, "notes": ["The gradients are for atoms at rest. Vzz is the tensor's principal value of largest size. A coupling is the size of eQVzz/h, for the isotope's tabulated quadrupole moment Q (Stone, IAEA, INDC(NDS)-0833, 2021). A site's number counts its element's sites in the structure's order.", "Spin–orbit coupling is left out, which can move the gradients at and beside Ce. In our tests it moved some heavy elements' by next to nothing, and Bi's in Bi₂Se₃ by over half.", "The gradients are those of the magnetic state, whose order, uneven filling of the orbitals or slight distortion can give a site a gradient or an asymmetry that the structure's symmetry forbids. Where it makes a site's atoms differ, the largest is given. An NQR line leaves out the hyperfine field of that order, which would split it.", "Any hyperfine field from the 4f moments of Pm is left out.", "The remaining notes are on the crystal's structure and ground state.", "Pm is calculated as trivalent, with its 4f electrons held in the core, so their moment and levels are left out. Its PAW file is pslibrary's, regenerated with an added f projector that was set by agreement with VASP.", "Going by its neighbours Nd and Sm, Pm is probably divalent in salts such as its diiodide, but is held trivalent here. This crystal's salt-forming anions can't take three electrons from each Pm, so it may really hold Pm²⁺, with another gap, volume and energy, or lie above a mixture that does.", "r²SCAN+U can choose the wrong magnetic order, or give one to a crystal that really has none."], "caution": "Some of these results are doubtful; see the notes after them.", "values": {"sites": {"Ce": {"Vzz_1e21_V_per_m2": null}, "Pm": {"Vzz_1e21_V_per_m2": null}, "Cl1": {"Vzz_1e21_V_per_m2": -3.1, "asymmetry": 0.86, "Vzz_axis": "at 70° to its shortest bond (to Ce)", "isotope": "35Cl", "quadrupole_coupling_size_MHz": 6.13, "highest_NQR_line_MHz": 3.42}, "Cl2": {"Vzz_1e21_V_per_m2": -4.25, "asymmetry": 0.54, "Vzz_axis": "at 71° to its shortest bond (to Pm)", "isotope": "35Cl", "quadrupole_coupling_size_MHz": 8.4, "highest_NQR_line_MHz": 4.4}, "Cl3": {"Vzz_1e21_V_per_m2": -2.02, "asymmetry": 0.12, "Vzz_axis": "at 55° to its shortest bond (to Pm)", "isotope": "35Cl", "quadrupole_coupling_size_MHz": 3.98, "highest_NQR_line_MHz": 2.0}, "Cl4": {"Vzz_1e21_V_per_m2": -7.25, "asymmetry": 0.5, "Vzz_axis": "at 89° to its shortest bond (to Pm)", "isotope": "35Cl", "quadrupole_coupling_size_MHz": 14.3, "highest_NQR_line_MHz": 7.46}, "Cl5": {"Vzz_1e21_V_per_m2": -2.16, "asymmetry": 0.24, "Vzz_axis": "at 59° to its shortest bond (to Pm)", "isotope": "35Cl", "quadrupole_coupling_size_MHz": 4.27, "highest_NQR_line_MHz": 2.16}}}, "structure": {"cell": {"a": 7.348, "b": 4.076, "c": 12.719, "beta": 91.55}, "sites": [["Ce", "2e", 0.0614, 0.25, 0.3353], ["Pm", "2e", 0.5735, 0.25, 0.8428], ["Cl", "2e", 0.1524, 0.25, 0.5674], ["Cl", "2e", 0.3168, 0.25, 0.0135], ["Cl", "2e", 0.657, 0.25, 0.6285], ["Cl", "2e", 0.667, 0.25, 0.2248], ["Cl", "2e", 0.9525, 0.25, 0.8278]], "relaxed_in": "r²SCAN+U (U = 1 eV on Ce)", "starting_structure": "a calculated one from the Alexandria database"}, "ground_state": {"method": "r²SCAN+U", "program": "our DFT code", "energy_above_hull_meV_per_atom": 0, "magnetic_order_without_the_4f_moments_of_Pm": "ferromagnetic", "kind_of_order_is_decided_in_this_method": false}, "notes_on_the_results": {"notes": ["In 10²¹ V/m², Vzz comes out as −7.49 (asymmetry 0.69) at Ce. That isn't given as a value, since the f shell may be partly filled, and this calculation can't be relied on for which of its orbitals are filled.", "In 10²¹ V/m², Vzz comes out as +1.42 (asymmetry 0.55) at Pm. That isn't given as a value, since the 4f electrons are frozen as a round shell, which leaves out their own gradient.", "By Löwdin's projections, Cl1's p orbital along the axis of Vzz holds 1.85 electrons, and the two across it 1.79 each on average; Cl2's p orbital along the axis of Vzz holds 1.86 electrons, and the two across it 1.79 each on average; Cl4's p orbital along the axis of Vzz holds 1.91 electrons, and the two across it 1.79 each on average. These counts move charge from anions to cations, so they compare only between sites with like neighbours, and to about 0.03 electron. In our tests an imbalance of under 0.2 electron followed the gradient poorly.", "Where the asymmetry is near 1, Vzz's sign and axis say little.", "The remaining notes are on the crystal's structure and ground state.", "The magnetic order is undecided, since the lowest states are too close to rank with confidence.", "An order of the f orbitals shifts atoms by up to 0.03 Å, which is averaged out in the structure that is given.", "The electrons with a U may settle in several states, and this is the lowest that a search found in this cell."]}, "run_times": {"this_property": ["Our DFT code, r²SCAN+U single point with electric field gradients (14 atoms, 100 k-points, spin-polarised): 91 s on 16 vCPUs (Intel Xeon).", "Our DFT code, r²SCAN+U single point (14 atoms, 100 k-points, spin-polarised): 2.9 min on 16 vCPUs (Intel Xeon).", "Together these used 71 vCPU-minutes."]}}